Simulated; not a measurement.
{"series": "Hf0.25Zr0.75O2 with n Mg on cation sites and n anion vacancies, in a cell of 32 formula units, stress-free", "what_changes": "the number n", "about": "These values are gathered from the members' own records, and the series may have further members that aren't given here. A pair of members is compared in the methods that have both. The methods disagree on it if two put it in opposite orders, each by more than any stated margin, and it's otherwise too close to tell if one is within that margin. Signs are counted likewise. A percentage is null where the mean size is within the margin. Agreement between methods doesn't show that they're right.", "quantities": [{"quantity": "the monoclinic (P2₁/c) phase's energy over the polar phase's, in meV per formula unit", "methods_and_checks": ["DFT, from structures that the learned potential PET-MAD proposed. Each semilocal functional has its own relaxations, and any other method is a single point on those of r²SCAN+rVV10. The nearest checks against measurements follow, for r²SCAN+rVV10. The tetragonal phase's energy over the monoclinic's at 0 K, against the heats of that change in hot HfO2 and ZrO2: 28% too high on 2 values (mark 30%); the change is 98% off. This missed our marks. Whether the dopants with which one lab found a high remanent polarisation (Y, La, Sr, Ba, Nd, Sm and Er) favour polar over monoclinic HfO2, at 6.25%, more than those with a low one (Al, Ga, In, Mg, Co and Ni): 42 of 42 pairs go the right way. This met our marks. The order within either group wasn't tested. Which way HfO2's phases move with more Y, Sr, Ba, Mg or Ce, against experiment: 5 of 6 go the right way. This met our marks. The wrong one is Mg's."], "members": [{"member": "n = 0 (Zr24Hf8O64)", "r²SCAN+rVV10": -36.4, "r²SCAN": -52.9, "PBEsol": -54.5, "LDA": -41.7, "HSE06": -63.9}, {"member": "n = 1 (Zr24Hf7MgO63)", "r²SCAN+rVV10": -36.8, "r²SCAN": -52.4, "PBEsol": -53.5, "LDA": -40.9, "HSE06": -64.7}, {"member": "n = 2 (Zr23Hf7Mg2O62)", "r²SCAN": -53.5, "PBEsol": -53.7, "LDA": -41.4, "HSE06": -65.1}]}, {"quantity": "the tetragonal (P4₂/nmc) phase's energy over the polar phase's, in meV per formula unit", "methods_and_checks": ["DFT, from structures that the learned potential PET-MAD proposed. Each semilocal functional has its own relaxations, and any other method is a single point on those of r²SCAN+rVV10. The nearest checks against measurements follow, for r²SCAN+rVV10. The tetragonal phase's energy over the monoclinic's at 0 K, against the heats of that change in hot HfO2 and ZrO2: 28% too high on 2 values (mark 30%); the change is 98% off. This missed our marks. Whether the dopants with which one lab found a high remanent polarisation (Y, La, Sr, Ba, Nd, Sm and Er) favour polar over monoclinic HfO2, at 6.25%, more than those with a low one (Al, Ga, In, Mg, Co and Ni): 42 of 42 pairs go the right way. This met our marks. The order within either group wasn't tested. Which way HfO2's phases move with more Y, Sr, Ba, Mg or Ce, against experiment: 5 of 6 go the right way. This met our marks. The wrong one is Mg's."], "members": [{"member": "n = 0 (Zr24Hf8O64)", "r²SCAN+rVV10": 40.3, "r²SCAN": 43.3, "PBEsol": 38.2, "LDA": 24.6, "HSE06": 42.8}, {"member": "n = 1 (Zr24Hf7MgO63)", "r²SCAN+rVV10": 26.2, "r²SCAN": 30.7, "PBEsol": 24.9, "LDA": 9.7, "HSE06": 30.2}, {"member": "n = 2 (Zr23Hf7Mg2O62)", "note": "Its own record lists a doubt. Of the Hf and Zr that could have eight bonds in the tetragonal cell, fewer keep them in r²SCAN (53%) than in r²SCAN+rVV10 (80%). So that cell has distorted there, and part of the difference between the functionals is one of structure.", "PBEsol": -6.1, "LDA": -20.2}]}, {"quantity": "the polar phase's gap, in eV", "methods_and_checks": ["DFT, from structures that the learned potential PET-MAD proposed. Each semilocal functional has its own relaxations, and any other method is a single point on those of r²SCAN+rVV10. The gap counts a defect's level. The nearest checks against measurements follow. The HSE06 gap, against a film of Hf0.5Zr0.5O2: 6% too high on 1 value (mark 10%). This met our marks."], "members": [{"member": "n = 0 (Zr24Hf8O64)", "r²SCAN+rVV10": 4.49, "r²SCAN": 4.48, "PBEsol": 3.95, "LDA": 3.97, "HSE06": 5.62}, {"member": "n = 1 (Zr24Hf7MgO63)", "r²SCAN+rVV10": 4.01, "r²SCAN": 4.08, "PBEsol": 3.6, "LDA": 3.57, "HSE06": 5.16}, {"member": "n = 2 (Zr23Hf7Mg2O62)", "r²SCAN+rVV10": 4.17, "r²SCAN": 4.2, "PBEsol": 3.71, "LDA": 3.71, "HSE06": 5.29}], "agreement": {"margin": 0.03, "all methods": {"on_each_member's_sign": {"agree": 3, "disagree": 0}, "on_each_pair's_order": {"agree": 3, "disagree": 0}}, "r²SCAN against r²SCAN+rVV10": {"on_each_member's_sign": {"agree": 3, "disagree": 0}, "on_each_pair's_order": {"agree": 3, "disagree": 0}, "mean_difference": 0.03, "mean_absolute_difference_as_percent_of_the_mean_size": 0.9, "mean_absolute_difference_in_changes_between_members_as_percent_of_their_mean_size": 16.7}, "PBEsol against r²SCAN+rVV10": {"on_each_member's_sign": {"agree": 3, "disagree": 0}, "on_each_pair's_order": {"agree": 3, "disagree": 0}, "mean_difference": -0.47, "mean_absolute_difference_as_percent_of_the_mean_size": 11.1, "mean_absolute_difference_in_changes_between_members_as_percent_of_their_mean_size": 27.1}, "LDA against r²SCAN+rVV10": {"on_each_member's_sign": {"agree": 3, "disagree": 0}, "on_each_pair's_order": {"agree": 3, "disagree": 0}, "mean_difference": -0.473, "mean_absolute_difference_as_percent_of_the_mean_size": 11.2, "mean_absolute_difference_in_changes_between_members_as_percent_of_their_mean_size": 16.7}, "HSE06 against r²SCAN+rVV10": {"on_each_member's_sign": {"agree": 3, "disagree": 0}, "on_each_pair's_order": {"agree": 3, "disagree": 0}, "mean_difference": 1.13, "mean_absolute_difference_as_percent_of_the_mean_size": 26.8, "mean_absolute_difference_in_changes_between_members_as_percent_of_their_mean_size": 6.3}}}, {"quantity": "the barrier to uniform reversal by the tetragonal structure, in meV per formula unit", "methods_and_checks": ["DFT, from structures that the learned potential PET-MAD proposed. Each semilocal functional has its own relaxations, and any other method is a single point on those of r²SCAN+rVV10. A barrier is its top over the starting state, so it leaves out the larger climb from any lower structure on the way. Barriers have no measured values. The nearest checks against measurements follow, for r²SCAN+rVV10. The steepest slope of a uniform reversal's energy against its polarisation, on the route where it's least, against the coercive fields along c of (111) HfO2 films with Ce, Y or Zr: 7.7 times as large on 5 values (mark 50%). This missed our marks. Films switch by nuclei and moving walls."], "members": [{"member": "n = 0 (Zr24Hf8O64)", "r²SCAN+rVV10": 51.6, "r²SCAN": 50.5, "PBEsol": 49.9, "LDA": 47.3, "HSE06": 49.8}, {"member": "n = 1 (Zr24Hf7MgO63)", "r²SCAN+rVV10": 37.7, "r²SCAN": 37.9, "PBEsol": 36.2, "LDA": 32.1, "HSE06": 37.4}, {"member": "n = 2 (Zr23Hf7Mg2O62)", "r²SCAN+rVV10": 23.5, "r²SCAN": 30.5, "PBEsol": 23.3, "LDA": 18.1, "HSE06": 25.1}], "agreement": {"margin": 2.0, "all methods": {"on_each_member's_sign": {"agree": 3, "disagree": 0}, "on_each_pair's_order": {"agree": 3, "disagree": 0}}, "r²SCAN against r²SCAN+rVV10": {"on_each_member's_sign": {"agree": 3, "disagree": 0}, "on_each_pair's_order": {"agree": 3, "disagree": 0}, "mean_difference": 2.03, "mean_absolute_difference_as_percent_of_the_mean_size": 7.4, "mean_absolute_difference_in_changes_between_members_as_percent_of_their_mean_size": 28.8}, "PBEsol against r²SCAN+rVV10": {"on_each_member's_sign": {"agree": 3, "disagree": 0}, "on_each_pair's_order": {"agree": 3, "disagree": 0}, "mean_difference": -1.13, "mean_absolute_difference_as_percent_of_the_mean_size": 3.0, "mean_absolute_difference_in_changes_between_members_as_percent_of_their_mean_size": 5.3}, "LDA against r²SCAN+rVV10": {"on_each_member's_sign": {"agree": 3, "disagree": 0}, "on_each_pair's_order": {"agree": 3, "disagree": 0}, "mean_difference": -5.1, "mean_absolute_difference_as_percent_of_the_mean_size": 13.6, "mean_absolute_difference_in_changes_between_members_as_percent_of_their_mean_size": 4.6}, "HSE06 against r²SCAN+rVV10": {"on_each_member's_sign": {"agree": 3, "disagree": 0}, "on_each_pair's_order": {"agree": 3, "disagree": 0}, "mean_difference": -0.167, "mean_absolute_difference_as_percent_of_the_mean_size": 3.3, "mean_absolute_difference_in_changes_between_members_as_percent_of_their_mean_size": 12.1}}}, {"quantity": "the barrier to uniform reversal across the cation planes, in meV per formula unit", "methods_and_checks": ["DFT, from structures that the learned potential PET-MAD proposed. Each semilocal functional has its own relaxations, and any other method is a single point on those of r²SCAN+rVV10. A barrier is its top over the starting state, so it leaves out the larger climb from any lower structure on the way. Barriers have no measured values. The nearest checks against measurements follow, for r²SCAN+rVV10. The steepest slope of a uniform reversal's energy against its polarisation, on the route where it's least, against the coercive fields along c of (111) HfO2 films with Ce, Y or Zr: 7.7 times as large on 5 values (mark 50%). This missed our marks. Films switch by nuclei and moving walls."], "members": [{"member": "n = 0 (Zr24Hf8O64)", "r²SCAN+rVV10": 138.6, "r²SCAN": 152.0, "PBEsol": 143.6, "LDA": 139.5, "HSE06": 172.6}, {"member": "n = 1 (Zr24Hf7MgO63)", "r²SCAN+rVV10": 132.6, "r²SCAN": 143.5, "PBEsol": 136.3, "LDA": 133.8, "HSE06": 161.9}, {"member": "n = 2 (Zr23Hf7Mg2O62)", "r²SCAN+rVV10": 147.7, "r²SCAN": 156.5, "PBEsol": 146.7, "LDA": 145.8, "HSE06": 173.0}], "agreement": {"margin": 2.0, "all methods": {"on_each_member's_sign": {"agree": 3, "disagree": 0}, "on_each_pair's_order": {"agree": 2, "disagree": 0, "too_close_to_tell": 1}}, "r²SCAN against r²SCAN+rVV10": {"on_each_member's_sign": {"agree": 3, "disagree": 0}, "on_each_pair's_order": {"agree": 3, "disagree": 0}, "mean_difference": 11.0, "mean_absolute_difference_as_percent_of_the_mean_size": 7.9, "mean_absolute_difference_in_changes_between_members_as_percent_of_their_mean_size": 30.5}, "PBEsol against r²SCAN+rVV10": {"on_each_member's_sign": {"agree": 3, "disagree": 0}, "on_each_pair's_order": {"agree": 3, "disagree": 0}, "mean_difference": 2.57, "mean_absolute_difference_as_percent_of_the_mean_size": 2.3, "mean_absolute_difference_in_changes_between_members_as_percent_of_their_mean_size": 39.7}, "LDA against r²SCAN+rVV10": {"on_each_member's_sign": {"agree": 3, "disagree": 0}, "on_each_pair's_order": {"agree": 3, "disagree": 0}, "mean_difference": 0.0667, "mean_absolute_difference_as_percent_of_the_mean_size": 1.0, "mean_absolute_difference_in_changes_between_members_as_percent_of_their_mean_size": 20.5}, "HSE06 against r²SCAN+rVV10": {"on_each_member's_sign": {"agree": 3, "disagree": 0}, "on_each_pair's_order": {"agree": 2, "disagree": 0, "too_close_to_tell": 1}, "mean_difference": 29.5, "mean_absolute_difference_as_percent_of_the_mean_size": 21.2, "mean_absolute_difference_in_changes_between_members_as_percent_of_their_mean_size": 57.6}}}, {"quantity": "the barrier on the lowest free path found, in meV per formula unit", "methods_and_checks": ["DFT, from structures that the learned potential PET-MAD proposed. Each semilocal functional has its own relaxations, and any other method is a single point on those of r²SCAN+rVV10. A barrier is its top over the starting state, so it leaves out the larger climb from any lower structure on the way. On a free path the rows of atoms needn't reverse in step, so its barrier depends on the cell's size. The main method is r²SCAN+rVV10. The other methods have only the saddle that is highest in the main one. Barriers have no measured values. The nearest checks against measurements follow, for r²SCAN+rVV10. The steepest slope of a uniform reversal's energy against its polarisation, on the route where it's least, against the coercive fields along c of (111) HfO2 films with Ce, Y or Zr: 7.7 times as large on 5 values (mark 50%). This missed our marks. Films switch by nuclei and moving walls."], "members": [{"member": "n = 0 (Zr24Hf8O64)", "note": "Its rows are in step at its top.", "r²SCAN+rVV10": 51.1, "r²SCAN": 50.1, "PBEsol": 49.3, "LDA": 45.7, "HSE06": 49.4}, {"member": "n = 1 (Zr24Hf7MgO63)", "note": "Its rows are in step at its top.", "r²SCAN+rVV10": 34.4, "r²SCAN": 35.5, "PBEsol": 33.2, "LDA": 27.4, "HSE06": 35.0}, {"member": "n = 2 (Zr23Hf7Mg2O62)", "r²SCAN+rVV10": 19.6, "r²SCAN": 20.3, "PBEsol": 18.3, "LDA": 13.8, "HSE06": 20.0}], "agreement": {"margin": 2.0, "all methods": {"on_each_member's_sign": {"agree": 3, "disagree": 0}, "on_each_pair's_order": {"agree": 3, "disagree": 0}}, "r²SCAN against r²SCAN+rVV10": {"on_each_member's_sign": {"agree": 3, "disagree": 0}, "on_each_pair's_order": {"agree": 3, "disagree": 0}, "mean_difference": 0.267, "mean_absolute_difference_as_percent_of_the_mean_size": 2.7, "mean_absolute_difference_in_changes_between_members_as_percent_of_their_mean_size": 6.7}, "PBEsol against r²SCAN+rVV10": {"on_each_member's_sign": {"agree": 3, "disagree": 0}, "on_each_pair's_order": {"agree": 3, "disagree": 0}, "mean_difference": -1.43, "mean_absolute_difference_as_percent_of_the_mean_size": 4.1, "mean_absolute_difference_in_changes_between_members_as_percent_of_their_mean_size": 1.9}, "LDA against r²SCAN+rVV10": {"on_each_member's_sign": {"agree": 3, "disagree": 0}, "on_each_pair's_order": {"agree": 3, "disagree": 0}, "mean_difference": -6.07, "mean_absolute_difference_as_percent_of_the_mean_size": 17.3, "mean_absolute_difference_in_changes_between_members_as_percent_of_their_mean_size": 5.1}, "HSE06 against r²SCAN+rVV10": {"on_each_member's_sign": {"agree": 3, "disagree": 0}, "on_each_pair's_order": {"agree": 3, "disagree": 0}, "mean_difference": -0.233, "mean_absolute_difference_as_percent_of_the_mean_size": 2.6, "mean_absolute_difference_in_changes_between_members_as_percent_of_their_mean_size": 7.3}}}, {"quantity": "the polarisation that reverses by the tetragonal structure, in μC/cm²", "methods_and_checks": ["DFT, from structures that the learned potential PET-MAD proposed. Each semilocal functional has its own relaxations, and any other method is a single point on those of r²SCAN+rVV10. The nearest checks against measurements follow, for r²SCAN+rVV10. The polarisation by the tetragonal route, against spontaneous ones inferred from Y-doped HfO2 films: 12% off on 3 values (mark 20%). This met our marks. That polarisation, against √3 times the remanent one of (111) HfO2 films with Ce, Y or Zr: 2.1 times as large on 5 values (mark 20%); the changes are 46% off; 2 of 2 go the right way. This missed our marks. A remanent value counts only the part of a film that is polar and switches."], "members": [{"member": "n = 0 (Zr24Hf8O64)", "r²SCAN+rVV10": 53.7, "r²SCAN": 51.8, "PBEsol": 54.4, "LDA": 56.5}, {"member": "n = 1 (Zr24Hf7MgO63)", "r²SCAN+rVV10": 49.4, "r²SCAN": 47.5, "PBEsol": 50.1, "LDA": 51.8}, {"member": "n = 2 (Zr23Hf7Mg2O62)", "r²SCAN+rVV10": 45.1, "r²SCAN": 43.9, "PBEsol": 46.0, "LDA": 47.1}], "agreement": {"margin": 0.3, "all methods": {"on_each_member's_sign": {"agree": 3, "disagree": 0}, "on_each_pair's_order": {"agree": 3, "disagree": 0}}, "r²SCAN against r²SCAN+rVV10": {"on_each_member's_sign": {"agree": 3, "disagree": 0}, "on_each_pair's_order": {"agree": 3, "disagree": 0}, "mean_difference": -1.67, "mean_absolute_difference_as_percent_of_the_mean_size": 3.4, "mean_absolute_difference_in_changes_between_members_as_percent_of_their_mean_size": 8.1}, "PBEsol against r²SCAN+rVV10": {"on_each_member's_sign": {"agree": 3, "disagree": 0}, "on_each_pair's_order": {"agree": 3, "disagree": 0}, "mean_difference": 0.767, "mean_absolute_difference_as_percent_of_the_mean_size": 1.6, "mean_absolute_difference_in_changes_between_members_as_percent_of_their_mean_size": 2.3}, "LDA against r²SCAN+rVV10": {"on_each_member's_sign": {"agree": 3, "disagree": 0}, "on_each_pair's_order": {"agree": 3, "disagree": 0}, "mean_difference": 2.4, "mean_absolute_difference_as_percent_of_the_mean_size": 4.9, "mean_absolute_difference_in_changes_between_members_as_percent_of_their_mean_size": 9.3}}}, {"quantity": "the polarisation that reverses across the cation planes, in μC/cm²", "methods_and_checks": ["DFT, from structures that the learned potential PET-MAD proposed. Each semilocal functional has its own relaxations, and any other method is a single point on those of r²SCAN+rVV10. The nearest checks against measurements follow, for r²SCAN+rVV10. The polarisation by the tetragonal route, against spontaneous ones inferred from Y-doped HfO2 films: 12% off on 3 values (mark 20%). This met our marks. That polarisation, against √3 times the remanent one of (111) HfO2 films with Ce, Y or Zr: 2.1 times as large on 5 values (mark 20%); the changes are 46% off; 2 of 2 go the right way. This missed our marks. A remanent value counts only the part of a film that is polar and switches."], "members": [{"member": "n = 0 (Zr24Hf8O64)", "r²SCAN+rVV10": 66.9, "r²SCAN": 68.2, "PBEsol": 66.6, "LDA": 66.4}, {"member": "n = 1 (Zr24Hf7MgO63)", "r²SCAN+rVV10": 65.9, "r²SCAN": 67.2, "PBEsol": 65.7, "LDA": 65.8}, {"member": "n = 2 (Zr23Hf7Mg2O62)", "r²SCAN+rVV10": 69.3, "r²SCAN": 69.8, "PBEsol": 68.8, "LDA": 69.6}], "agreement": {"margin": 0.3, "all methods": {"on_each_member's_sign": {"agree": 3, "disagree": 0}, "on_each_pair's_order": {"agree": 3, "disagree": 0}}, "r²SCAN against r²SCAN+rVV10": {"on_each_member's_sign": {"agree": 3, "disagree": 0}, "on_each_pair's_order": {"agree": 3, "disagree": 0}, "mean_difference": 1.03, "mean_absolute_difference_as_percent_of_the_mean_size": 1.5, "mean_absolute_difference_in_changes_between_members_as_percent_of_their_mean_size": 23.5}, "PBEsol against r²SCAN+rVV10": {"on_each_member's_sign": {"agree": 3, "disagree": 0}, "on_each_pair's_order": {"agree": 3, "disagree": 0}, "mean_difference": -0.333, "mean_absolute_difference_as_percent_of_the_mean_size": 0.5, "mean_absolute_difference_in_changes_between_members_as_percent_of_their_mean_size": 8.8}, "LDA against r²SCAN+rVV10": {"on_each_member's_sign": {"agree": 3, "disagree": 0}, "on_each_pair's_order": {"agree": 3, "disagree": 0}, "mean_difference": -0.1, "mean_absolute_difference_as_percent_of_the_mean_size": 0.4, "mean_absolute_difference_in_changes_between_members_as_percent_of_their_mean_size": 23.5}}}]}